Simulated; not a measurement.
{"formula": "K4CaCl6", "space_group": "R-3c", "property": "effective masses", "method": {"name": "r²SCAN+rVV10 without spin–orbit coupling or phonons, as the bare bands' conductivity masses, averaged over each edge's carriers at 300 K", "program": "The DFT code and BoltzTraP2 26.3.1", "known_error": "We have no test on bands as narrow as its holes', whose masses depend strongly on the functional, and whose real carriers often hop as small polarons, while in our tests the electrons' masses of 12 semiconductors were 8% off HSE06's."}, "notes": ["A carrier's mass is the harmonic mean over directions.", "The distance to the next band is the least at one k-point, among the states within 0.1 eV of the edge.", "Coordinates of k are in the reciprocal axes of the conventional cell.", "The remaining notes are on the crystal's structure and ground state.", "The gap of a halide in r²SCAN+rVV10 is typically 25 to 35% too narrow, by our tests."], "structure": {"cell": {"a": 12.108, "c": 14.942}, "sites": [["K", "6a", 0, 0, 0.25], ["K", "18e", 0.375, 0, 0.25], ["Ca", "6b", 0, 0, 0], ["Cl", "36f", 0.0312, 0.1951, 0.3947]], "relaxed_in": "r²SCAN+rVV10", "starting_structure": "a calculated one from the Alexandria database"}, "values": {"electron_mass_mₑ": 0.47, "electron_masses_by_direction_mₑ": {"in the ab plane": 0.48, "along c": 0.44}, "electron_density_of_states_mass_mₑ": 0.46, "effective_density_of_conduction_states_at_300_K_per_cm3": 7.8e+18, "conduction_bottom_at": "Γ", "distance_to_the_next_conduction_band_eV": 0.92, "hole_mass_mₑ": 13, "hole_masses_by_direction_mₑ": {"in the ab plane": 10, "along c": 27}, "hole_density_of_states_mass_mₑ": 20, "effective_density_of_valence_states_at_300_K_per_cm3": 2.2e+21, "valence_top_at": "near k = (0.05, 0.49, 0.34)", "distance_to_the_next_valence_band_eV": 0.0}, "ground_state": {"method": "r²SCAN+rVV10", "program": "dft", "energy_above_hull_meV_per_atom": 7, "magnetic_order": "none"}, "run_times": {"this_property": ["r²SCAN+rVV10 single point with band energies, 5 runs (22 atoms, 3×3×3 k-mesh): from 7 s (bands at 16 k-points) to 81 s (bands at 320 k-points) on 16 vCPUs, summing to 2.3 min.", "r²SCAN+rVV10 single point with band energies (22 atoms, 3×3×3 k-mesh, bands at 1 k-point): 20 s on 4 vCPUs (Intel Xeon).", "BoltzTraP2, band interpolation and Boltzmann transport (22 atoms, 16 bands, 296 irreducible k-points): 5 s on 4 vCPUs (AMD EPYC).", "Together these used 38 vCPU-minutes."]}}